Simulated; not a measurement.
{"formula": "SnAs4Se7", "space_group": "P-3m1", "property": "band gap", "method": {"name": "HSE06, without phonons or spin–orbit coupling, but for the values that name the coupling", "program": "dft"}, "notes": ["HSE06's band edges were sought on its k-mesh, at points where the ground state's bands lie at or near their edges, and where its own levels pointed to a narrower gap. So a place that symmetry doesn't fix is usually taken from those bands, and is only rough.", "The change that spin–orbit coupling makes to the gap is from HSE06 made self-consistent with it.", "Coordinates of k are in the reciprocal axes of the conventional cell."], "structure": {"cell": {"a": 3.837, "c": 22.207}, "sites": [["Sn", "1a", 0, 0, 0], ["As", "2d", "1/3", "2/3", 0.1644], ["As", "2d", "1/3", "2/3", 0.4222], ["Se", "1b", 0, 0, 0.5], ["Se", "2c", 0, 0, 0.2275], ["Se", "2d", "1/3", "2/3", 0.6422], ["Se", "2d", "1/3", "2/3", 0.9148]], "relaxed_in": "r²SCAN+rVV10", "starting_structure": "a calculated one from the Alexandria database"}, "values": {"band_gap_eV": 0.49, "gap_type": "indirect", "valence_top_at": "near k = (0.05, 0.05, 0.46)", "conduction_bottom_at": "A", "least_direct_gap_eV": 0.62, "least_direct_gap_at": "A", "band_gap_with_spin_orbit_eV": 0.44, "least_direct_gap_with_spin_orbit_eV": 0.56}, "ground_state": {"method": "r²SCAN+rVV10", "program": "dft", "energy_above_hull_meV_per_atom": 66, "band_gap_eV": 0.34, "band_gap_with_spin_orbit_eV": 0.31, "magnetic_order": "none"}, "notes_on_the_results": {"notes": ["At their nearest, the two edges' k-points lie 0.17 Å⁻¹ apart."], "on_the_method": {"known_error": "In our tests on 27 semiconductors to which it gave under 1 eV, HSE06 missed the measured gap by 0.2 eV on average."}}, "run_times": {"this_property": ["HSE06 single point with band energies, 2 runs (12 atoms): 26 s (25 k-points, bands at 2 k-points) and 90 s (98 k-points, bands at 7 k-points) on 16 vCPUs (AMD EPYC).", "HSE06+SOC single point with band energies (12 atoms, 25 k-points, bands at 2 k-points): 1.9 min on 32 vCPUs (AMD EPYC).", "Together these used 91 vCPU-minutes."]}}